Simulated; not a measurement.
{"formula": "Hf2S", "space_group": "P6_3/mmc", "property": "phonon-limited electrical resistivity", "method": {"name": "Harmonic phonons and their coupling to the electrons by linear response in r²SCAN, without spin–orbit coupling, and then the Boltzmann equation, whose result our own script scales to the converged plasma energy", "program": "dft", "known_error": "In our tests it gave 0.35 to 1.6 times the measured resistivities of 37 compounds, and typically 0.85 times."}, "notes": ["The mesh of phonons stands for a supercell 12 Å wide. The electrons' smearing of 0.4 eV, with which the phonons were calculated, can hide a weak charge-density wave. For the sums over the Fermi surface, the phonons and their coupling were interpolated onto a much denser mesh.", "The resistivity that is given without an axis is the inverse of the conductivity's mean over directions, the mean free path is a mean too, and the plasma energy a root mean square.", "In our tests on 20 superconductors, λ in r²SCAN was typically 1.5 times the value inferred from experiment."], "caution": "Some of these results are doubtful; see the notes after them.", "structure": {"cell": {"a": 3.381, "c": 11.74}, "sites": [["Hf", "4f", "1/3", "2/3", 0.1005], ["S", "2b", 0, 0, 0.25]], "relaxed_in": "r²SCAN", "starting_structure": "a calculated one from the Materials Project"}, "values": {"resistivity_300K_microohm_cm": 44, "resistivity_by_axis_300K_microohm_cm": {"a": 45, "c": 42}, "resistivity_rise_300K_percent_per_K": 0.36, "resistivity_77K_microohm_cm": 7.4, "resistivity_of_8nm_wire_along_best_of_three_axes_300K_microohm_cm": 65, "current_weighted_mean_free_path_300K_nm": 6.0, "drude_lifetime_300K_fs": 12, "electronic_thermal_conductivity_by_wiedemann_franz_300K_W_per_m_K": 17, "plasma_energy_eV": 3.0, "plasma_energy_by_axis_eV": {"a": 3.0, "c": 3.0}, "root_mean_square_fermi_speed_1e6_m_per_s": 0.41, "states_of_both_spins_at_fermi_level_per_eV_per_atom": 0.39, "electron_phonon_coupling_lambda": 0.3, "transport_electron_phonon_coupling": 0.35, "phonon_energy_below_which_half_of_the_transport_coupling_lies_meV": 14, "phonon_energy_below_which_half_of_the_resistivity_at_77K_lies_meV": 13}, "ground_state": {"method": "r²SCAN", "program": "dft", "energy_above_hull_meV_per_atom": 0, "magnetic_order": "none"}, "notes_on_the_results": {"notes": ["In μΩ cm, the resistivity is 1207 times the transport coupling, λ_tr, over the square of the plasma energy in eV, times 0.96 for how fully 300 K excites the phonons, and times 0.97 for the rest: the current favours the states that scatter least, and the bands change within kT of the Fermi level. The rise with temperature and the value at 77 K are by Ziman's formula, which at 77 K lay 10 to 80% above the full Boltzmann equation in our tests.", "The wire is a square one along c, the best of three directions at right angles, whose walls scatter every electron diffusely. Wires in other directions may differ: in our two tests on cubic metals, they gave up to 7% more in NiAl, and about twice as much in ReO₃.", "The mean free path isn't scaled to the converged plasma energy, and its convergence with the mesh for the Fermi surface wasn't checked. With an eighth of the points on the mesh for the Fermi surface, the resistivity comes out 3% lower, and changes by up to 5% along single directions, and the wire's differs by 3%. The full mesh's density of states is within 3% of the converged one. The phonons' own mesh wasn't refined. At q = (0, 0, 0.5) and q = (0.5, 0, 0.5) in the reciprocal axes of the cell that is given, where a distortion would double the primitive cell, the phonons are merely interpolated, so an instability there could be missed."]}, "run_times": {"this_property": ["r²SCAN single point, 2 runs (6 atoms): 6 s (98 k-points) and 11 s (1,125 k-points) on 4 vCPUs (AMD EPYC).", "r²SCAN relaxation (6 atoms, 484 k-points, 5 steps): 15 s on 4 vCPUs (AMD EPYC).", "r²SCAN relaxation (6 atoms, 1,125 k-points, 5 steps): 7 s on 16 vCPUs (AMD EPYC).", "r²SCAN DFPT electron–phonon coupling with its ground state, Boltzmann resistivity and Eliashberg equations (6 atoms, 432 k-points, 16-point q-mesh, 8,192-point fine k- and q-mesh): 29 min on 60 vCPUs (Intel Xeon).", "Together these used 29 vCPU-hours."]}}